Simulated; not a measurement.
{"material": "amorphous SiO₂/largely crystalline HfO₂ with an oxide layer of 50% Sr and 50% Y", "family": "dipole layers between amorphous silica and largely crystalline hafnia", "design": {"dopant": "Sr", "codopant": "Y", "share": 50}, "added_cations_1e14_per_cm2": {"Sr": 3.63, "Y": 3.63}, "method": "Learned potentials made this structure. NEP89 quenched the two films, and PET-MAD relaxed them, and then, with every mass set to 25 u, melted the middle of the stack at 5000 K, held it at 3200 K for 4.5 ps, cooled it to 1400 K in 9 ps and then to 100 K, and relaxed it. r²SCAN at 500 eV (PAW, Γ point, dipole correction) then relaxed it for up to 12 steps, towards 0.12 eV/Å. Atoms tagged 0 stayed where the potentials put them, and those tagged 2 moved as one body. The undoped stacks' and crystalline oxides' values were calculated beforehand in the DFT code, with the same PAW files. A threshold shift is the vacuum step of a blank, which is the same stack with a layer of HfO₂, less this stack's.", "check_against_measurements": "This method missed its check: for six elements, differences between mean shifts were 0.32 V off, where 0.25 was allowed and predicting no change gives 0.44. That supports a large change's direction, and not its size. The other quantities are unchecked. Measured with Sr alone, in other stacks: the most negative of five caps of unknown dose (Kirsch et al., Applied Physics Letters, 2008), whose shifts were 0.25 to 0.6 V in size (Sivasubramani et al., VLSI Symposium 2007). Measured with Y alone, in other stacks: −0.14 V for 0.1 nm of its oxide, and −0.22 V for 0.7 nm (Zheng et al., IEEE Transactions on Electron Devices, 2022).", "limits": "There is no silicon channel, gate metal or fixed charge, and the layer was put at the interface by hand. The potentials have no explicit long-range electrostatics. PET-MAD's energies favour large dipoles more than r²SCAN's do, so it probably exaggerates differences between layers. The slab's free faces can set its gap. The melt's height is fixed by an assumed volume for each oxide, which the added thickness mostly repeats.", "note": "This is one small glass. Its step scatters from glass to glass by 0.6 to 1.2 V, depending on the layer, so only the mean of many is a prediction. A state's shares are as the DFT code divides it among the atoms, and another division would give other shares.", "zero_of_the_shifts": "The blank only adds HfO₂ to HfO₂, which should shift nothing, yet its vacuum step lies 0.26 ± 0.05 V from that of the stack with no layer, for an unknown cause. So the zero of these shifts is unsure by about that much, and those from the blank were mostly more negative than the measured ones.", "threshold_shift_of_all_cells_V": {"mean": -0.611, "standard_error": 0.078, "cells": 128, "mean_from_the_stack_with_no_layer": -0.346}, "r2SCAN": {"vacuum_step_hafnia_less_silica_eV": -1.884, "slab_gap_eV": 3.741, "highest_filled_state_shares": {"Si": 0.04, "O": 0.95, "Hf": 0.0, "Sr": 0.01, "Y": 0.0}, "lowest_empty_state_shares": {"Si": 0.0, "O": 0.39, "Hf": 0.61, "Sr": 0.0, "Y": 0.0}, "threshold_shift_V": 0.492, "largest_force_left_eV_per_angstrom": 0.119, "dopants": {"Sr": {"effective_coordination_number": 4.98, "oxygen_bond_angstrom": 2.551, "share_of_its_oxygens_on_Si": 0.53, "share_of_its_oxygens_on_Hf": 0.53}, "Y": {"effective_coordination_number": 5.36, "oxygen_bond_angstrom": 2.246, "share_of_its_oxygens_on_Si": 0.28, "share_of_its_oxygens_on_Hf": 0.67}}, "Si_O_Si_bridges": 43, "oxygens_on_one_Si": 10, "O_O_bonds": 0}, "structure_from_the_learned_potentials": {"cell_angstrom": [10.5, 10.5, 29.0], "elements": "Si O O O O O O O O O Si Si O Si O O O O O Si O O Si Si Si O O Si O O O O O Si Si Si Si O O O Si O Si O O Si O Si O O O O O O O Si Si O O Si O Si Si O O Si O O O O O Si Hf Hf O Hf Hf O O O Hf O Hf O O O O O O O O O O O Hf Hf O O O O O O O O O O O Hf O O O Hf O Hf Hf O Hf O O Hf O Hf Hf O O Hf O O Hf O O Hf Hf O Hf O O O Hf O Hf O O Hf O O O Sr O Y Y O Sr Sr O O Sr Y Y O O O", "tags": "010010000000111110100001100110100011110101010110101010110010011000011110111212122212222222211122112221121221121212111212122211122111212111121221111111111111111111", "positions_angstrom": [[1.001, 0.464, 6.191], [1.233, 9.369, 9.862], [0.733, 9.462, 5.564], [10.414, 1.648, 5.849], [2.081, 4.237, 18.131], [9.079, 9.995, 8.528], [3.467, 5.588, 7.403], [7.79, 6.24, 5.203], [2.524, 7.428, 5.578], [0.857, 7.606, 7.516], [3.625, 1.691, 6.654], [9.263, 5.832, 5.785], [9.286, 1.919, 12.545], [6.007, 7.278, 16.418], [4.998, 1.318, 12.956], [9.018, 4.882, 11.907], [8.097, 7.014, 10.904], [1.061, 4.887, 7.752], [2.537, 7.867, 11.494], [0.24, 6.236, 8.145], [2.949, 3.075, 7.141], [9.174, 3.035, 7.882], [0.988, 7.881, 5.913], [8.919, 5.705, 10.525], [2.015, 3.757, 11.014], [4.939, 6.402, 5.254], [7.831, 2.153, 5.825], [2.664, 9.293, 10.677], [10.32, 6.161, 9.735], [4.55, 7.909, 7.335], [4.744, 1.401, 10.348], [6.599, 3.22, 7.882], [0.977, 0.293, 7.796], [2.572, 4.368, 8.015], [9.724, 2.181, 11.036], [0.13, 10.341, 9.104], [4.343, 5.87, 14.644], [7.252, 9.262, 10.409], [10.41, 6.859, 5.193], [5.174, 4.66, 14.063], [3.802, 6.824, 6.37], [8.254, 2.51, 10.23], [9.294, 2.764, 6.259], [7.935, 4.866, 9.497], [5.089, 1.95, 5.987], [6.676, 7.796, 10.903], [2.728, 4.006, 9.571], [7.906, 3.385, 8.859], [2.891, 0.029, 11.743], [3.947, 0.714, 7.888], [6.769, 5.856, 16.496], [9.305, 6.053, 7.41], [10.353, 0.934, 10.235], [6.349, 5.993, 7.365], [2.086, 5.192, 11.763], [3.907, 1.342, 11.784], [7.565, 9.588, 8.858], [6.233, 4.165, 5.428], [3.527, 5.484, 16.049], [6.339, 5.727, 5.758], [6.504, 0.295, 8.633], [4.874, 0.302, 9.144], [2.077, 6.642, 12.478], [2.498, 0.951, 5.743], [7.126, 8.416, 7.839], [6.422, 2.822, 6.295], [9.533, 4.225, 5.533], [3.166, 6.564, 13.731], [5.759, 7.178, 9.668], [2.923, 2.676, 11.836], [4.03, 9.477, 9.737], [5.906, 7.376, 8.07], [3.549, 0.455, 18.365], [8.734, 2.882, 19.651], [6.829, 1.887, 19.267], [8.869, 7.115, 23.378], [5.354, 8.394, 19.658], [1.866, 8.369, 21.794], [3.646, 7.054, 19.801], [1.869, 0.395, 21.989], [3.618, 9.782, 22.278], [5.368, 8.37, 21.796], [7.238, 5.592, 18.456], [0.121, 5.965, 23.802], [3.618, 3.158, 23.749], [8.868, 5.643, 21.992], [0.118, 8.405, 23.751], [5.367, 3.119, 21.793], [7.114, 3.157, 23.748], [7.118, 8.408, 23.754], [3.62, 0.718, 23.802], [0.295, 8.796, 16.199], [3.598, 9.56, 20.164], [9.275, 1.253, 18.722], [3.618, 4.53, 22.278], [0.118, 9.78, 22.28], [0.171, 6.978, 19.841], [8.635, 7.005, 14.726], [0.119, 3.157, 23.747], [7.117, 0.718, 23.807], [1.869, 3.12, 21.793], [5.115, 7.228, 17.815], [0.101, 3.868, 20.021], [3.619, 5.968, 23.805], [3.602, 4.38, 20.14], [8.867, 8.37, 21.796], [5.37, 0.394, 21.988], [0.249, 0.046, 17.7], [5.363, 4.445, 18.216], [5.367, 5.644, 21.989], [1.934, 6.87, 17.869], [7.118, 9.78, 22.282], [0.221, 1.231, 16.099], [1.87, 7.115, 23.376], [5.328, 3.126, 19.742], [1.569, 1.508, 18.493], [8.83, 8.58, 15.752], [8.867, 0.393, 21.993], [7.006, 7.072, 19.793], [5.369, 1.865, 23.376], [8.66, 4.154, 18.126], [8.868, 1.866, 23.378], [5.368, 7.115, 23.378], [7.117, 5.969, 23.802], [3.775, 1.832, 19.836], [7.311, 0.266, 18.105], [4.012, 1.726, 16.944], [0.119, 0.718, 23.803], [1.869, 1.867, 23.376], [7.216, 9.562, 20.086], [0.14, 9.515, 19.992], [1.848, 8.187, 19.607], [7.117, 4.531, 22.278], [0.431, 5.254, 15.888], [0.119, 4.531, 22.277], [5.928, 7.9, 12.27], [7.109, 4.274, 20.191], [6.836, 8.652, 16.408], [8.952, 8.177, 19.623], [1.871, 5.645, 21.986], [1.998, 3.01, 19.704], [3.614, 8.409, 23.748], [8.867, 3.119, 21.794], [3.591, 5.697, 18.292], [8.117, 3.516, 14.525], [2.078, 9.56, 18.031], [8.902, 9.438, 17.876], [5.99, 9.573, 13.831], [0.47, 3.27, 10.886], [9.488, 5.265, 14.061], [1.56, 7.045, 15.568], [5.099, 7.298, 15.074], [2.1, 2.917, 16.101], [6.888, 3.431, 12.412], [7.381, 1.215, 16.416], [0.748, 6.807, 13.381], [6.095, 3.316, 15.977], [0.086, 5.458, 18.162], [8.988, 1.498, 14.76], [8.396, 9.943, 14.436], [8.829, 6.825, 18.038], [5.367, 9.984, 18.295]]}, "structure_after_r2SCAN": {"cell_angstrom": [10.5, 10.5, 29.0], "elements": "Si O O O O O O O O O Si Si O Si O O O O O Si O O Si Si Si O O Si O O O O O Si Si Si Si O O O Si O Si O O Si O Si O O O O O O O Si Si O O Si O Si Si O O Si O O O O O Si Hf Hf O Hf Hf O O O Hf O Hf O O O O O O O O O O O Hf Hf O O O O O O O O O O O Hf O O O Hf O Hf Hf O Hf O O Hf O Hf Hf O O Hf O O Hf O O Hf Hf O Hf O O O Hf O Hf O O Hf O O O Sr O Y Y O Sr Sr O O Sr Y Y O O O", "tags": "010010000000111110100001100110100011110101010110101010110010011000011110111212122212222222211122112221121221121212111212122211122111212111121221111111111111111111", "positions_angstrom": [[1.001, 0.464, 6.191], [1.258, 9.389, 9.837], [0.733, 9.462, 5.564], [10.414, 1.648, 5.849], [2.244, 4.369, 17.794], [9.079, 9.995, 8.528], [3.467, 5.588, 7.403], [7.79, 6.24, 5.203], [2.524, 7.428, 5.578], [0.857, 7.606, 7.516], [3.625, 1.691, 6.654], [9.263, 5.832, 5.785], [9.417, 2.042, 12.476], [6.128, 7.432, 16.103], [4.994, 1.418, 12.917], [9.116, 4.865, 11.826], [8.062, 6.986, 10.942], [1.061, 4.887, 7.752], [2.608, 7.8, 11.265], [0.24, 6.236, 8.145], [2.949, 3.075, 7.141], [9.174, 3.035, 7.882], [0.988, 7.881, 5.913], [8.932, 5.73, 10.493], [2.023, 3.749, 10.943], [4.939, 6.402, 5.254], [7.831, 2.153, 5.825], [2.71, 9.292, 10.597], [10.32, 6.223, 9.724], [4.55, 7.909, 7.335], [4.745, 1.419, 10.319], [6.599, 3.22, 7.882], [0.977, 0.293, 7.796], [2.572, 4.368, 8.015], [9.766, 2.224, 10.947], [0.131, 10.336, 9.093], [4.436, 6.03, 14.367], [7.265, 9.251, 10.405], [10.41, 6.859, 5.193], [5.25, 4.838, 13.728], [3.802, 6.824, 6.37], [8.257, 2.5, 10.206], [9.294, 2.764, 6.259], [7.942, 4.87, 9.487], [5.089, 1.95, 5.987], [6.658, 7.797, 10.894], [2.818, 4.04, 9.561], [7.906, 3.385, 8.859], [2.952, -0.015, 11.719], [3.947, 0.714, 7.888], [6.896, 6.014, 16.156], [9.305, 6.053, 7.41], [10.35, 0.918, 10.224], [6.349, 5.993, 7.365], [2.056, 5.149, 11.75], [3.906, 1.349, 11.743], [7.565, 9.588, 8.858], [6.233, 4.165, 5.428], [3.692, 5.575, 15.787], [6.339, 5.727, 5.758], [6.504, 0.295, 8.633], [4.89, 0.317, 9.122], [2.081, 6.671, 12.304], [2.498, 0.951, 5.743], [7.126, 8.416, 7.839], [6.422, 2.822, 6.295], [9.533, 4.225, 5.533], [3.184, 6.681, 13.541], [5.763, 7.155, 9.662], [2.86, 2.632, 11.786], [4.083, 9.478, 9.69], [5.906, 7.376, 8.07], [3.682, 0.62, 17.994], [8.895, 3.065, 19.309], [6.992, 2.077, 18.965], [9.038, 7.308, 23.03], [5.496, 8.564, 19.314], [2.035, 8.562, 21.446], [3.804, 7.229, 19.484], [2.038, 0.588, 21.64], [3.787, 9.974, 21.93], [5.537, 8.562, 21.448], [7.411, 5.763, 18.091], [0.291, 6.158, 23.454], [3.787, 3.352, 23.401], [9.038, 5.836, 21.644], [0.288, 8.598, 23.402], [5.536, 3.312, 21.444], [7.284, 3.35, 23.4], [7.287, 8.601, 23.405], [3.789, 0.911, 23.454], [0.422, 8.951, 15.903], [3.744, 9.746, 19.824], [9.409, 1.424, 18.403], [3.788, 4.723, 21.929], [0.288, 9.973, 21.932], [0.322, 7.169, 19.525], [8.695, 7.19, 14.44], [0.288, 3.35, 23.399], [7.287, 0.911, 23.459], [2.038, 3.313, 21.444], [5.254, 7.382, 17.504], [0.271, 4.042, 19.683], [3.788, 6.161, 23.457], [3.767, 4.562, 19.802], [9.037, 8.563, 21.448], [5.54, 0.587, 21.64], [0.395, 0.184, 17.412], [5.524, 4.606, 17.874], [5.536, 5.837, 21.641], [2.084, 7.014, 17.567], [7.287, 9.973, 21.934], [0.324, 1.406, 15.852], [2.039, 7.308, 23.028], [5.502, 3.32, 19.414], [1.709, 1.623, 18.232], [8.949, 8.75, 15.457], [9.037, 0.586, 21.645], [7.168, 7.256, 19.432], [5.538, 2.058, 23.028], [8.832, 4.323, 17.785], [9.037, 2.059, 23.029], [5.537, 7.308, 23.03], [7.286, 6.162, 23.454], [3.97, 2.023, 19.433], [7.446, 0.443, 17.826], [4.058, 1.853, 16.532], [0.288, 0.911, 23.455], [2.039, 2.06, 23.028], [7.372, 9.745, 19.756], [0.304, 9.706, 19.625], [2.023, 8.355, 19.265], [7.286, 4.724, 21.929], [0.557, 5.377, 15.624], [0.289, 4.724, 21.929], [5.871, 7.958, 12.229], [7.281, 4.479, 19.844], [6.951, 8.803, 16.099], [9.104, 8.347, 19.279], [2.04, 5.838, 21.638], [2.171, 3.163, 19.365], [3.784, 8.602, 23.4], [9.037, 3.312, 21.446], [3.746, 5.844, 17.97], [8.105, 3.666, 14.342], [2.25, 9.693, 17.667], [9.026, 9.607, 17.552], [6.093, 9.746, 13.663], [0.496, 3.295, 10.668], [9.499, 5.38, 13.938], [1.652, 7.214, 15.298], [5.149, 7.466, 14.817], [2.141, 3.1, 15.721], [6.897, 3.578, 12.233], [7.386, 1.375, 16.137], [0.764, 6.94, 13.181], [6.03, 3.411, 15.659], [0.253, 5.611, 17.874], [9.043, 1.674, 14.597], [8.496, 10.128, 14.188], [9.003, 6.994, 17.693], [5.509, 10.163, 17.977]]}, "run_times": ["melt and quench of 2 cells with the learned potential PET-MAD, 64 runs (162 atoms): 1,998 to 7,492 s each on 4 vCPUs (AMD EPYC, Intel Xeon).", "r²SCAN relaxation, 128 runs (162 atoms): 122 to 1,138 s each on 16 vCPUs (AMD EPYC, Intel Xeon).", "HSE06 single point, 4 runs (162 atoms): 464 to 1,174 s each on 16 vCPUs (AMD EPYC, Intel Xeon)."]}